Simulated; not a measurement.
{"formula": "Zr2Cu3Zn9", "space_group": "Cmcm", "property": "plasma frequency and Fermi velocity", "method": {"name": "r²SCAN", "program": "The DFT code and BoltzTraP2 26.3.1", "known_error": "In our tests on 28 metals, its plasma frequencies missed the measured ones by 13% in the median and were mostly too high, most of all in the magnets Fe and FeSn, at 1.7 and 2.6 times the measured."}, "notes": ["BoltzTraP2 interpolated the bands from 637 irreducible k-points. The sums over the Fermi surface are at 300 K, without spin–orbit coupling. The plasma frequency is Drude's, unscreened. All electrons are taken to have one mean free path λ, which isn't calculated. Correlations that make electrons heavier are left out."], "values": {"plasma_frequency_eV": 2.94, "rms_fermi_velocity_1e5_m_per_s": 3.31, "resistivity_times_mean_free_path_1e-16_ohm_m2": 20.2, "lowest_plasma_frequency_eV": 2.73, "highest_plasma_frequency_eV": 3.2, "resistivity_times_mean_free_path_along_best_axis_1e-16_ohm_m2": 17.9, "resistivity_times_mean_free_path_along_worst_axis_1e-16_ohm_m2": 23.5}, "structure": {"cell": {"a": 12.458, "b": 7.466, "c": 8.74}, "sites": [["Zr", "8g", 0.1561, 0.1557, 0.25], ["Cu", "4a", 0, 0, 0], ["Cu", "8e", 0.3172, 0, 0], ["Zn", "4c", 0, 0.8615, 0.25], ["Zn", "8f", 0, 0.3342, 0.0495], ["Zn", "8g", 0.1052, 0.5401, 0.25], ["Zn", "16h", 0.1664, 0.1799, 0.5867]], "relaxed_in": "r²SCAN", "starting_structure": "a calculated one from the Alexandria database"}, "ground_state": {"method": "r²SCAN", "program": "dft", "energy_above_hull_meV_per_atom": 24, "magnetic_order": "none"}, "notes_on_the_results": {"notes": ["The plasma frequency is 3.20 eV along a, 2.88 along c and 2.73 along b, with a root mean square of 2.94. On their own k-mesh, these sums have 0.44 states per eV and atom at the Fermi level.", "The resistivity times λ is 17.9 × 10⁻¹⁶ Ω m² along a, 19.8 along c and 23.5 along b, with a harmonic mean of 20.2."]}, "run_times": {"this_property": ["r²SCAN single point with band energies, 7 runs (28 atoms, 128 k-points): from 37 s (bands at 40 k-points) to 3.6 min (bands at 320 k-points) on 16 vCPUs (Intel Xeon), summing to 14 min.", "BoltzTraP2, band interpolation and Boltzmann transport, 4 runs (28 atoms, 9 bands): from 3 s (40 irreducible k-points) to 4 s (637 irreducible k-points) on 4 vCPUs (AMD EPYC), summing to 13 s.", "Together these used 3.8 vCPU-hours."]}}